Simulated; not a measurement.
{"molecule": "TiCl3(hfac)", "what": "How trichloro(hexafluoroacetylacetonato)titanium ionises, takes up an electron and breaks into ions, in the gas", "formula": "C5HCl3F6O2Ti", "ligands": {"hfac": "hexafluoroacetylacetonato"}, "about": "Each species is calculated as one molecule in vacuum, in its lowest form found. Molecules are chosen to fill series, and some have never been made.", "series": ["The ions of MCl3(hfac), in the gas", "The ions of TiCl3X, in the gas", "Ions by the loss of Cl from MCl3(hfac), in the gas", "Ions by the loss of Cl from TiCl3X, in the gas", "Ions by the loss of hfac from MCl3(hfac), in the gas", "Ions by the loss of X from TiCl3X, in the gas"], "method": {"program": "PySCF 2.15.1, with density fitting. Our own code converges most of its orbitals, by direct minimisation, moves the atoms, and does some of its sums in a faster order.", "structures": "Relaxed in ωB97X-D3(BJ) and def2-TZVP (def2-SVP on C and H past 12 atoms), with core potentials beyond Kr, and with diffuse s and p functions for an anion. Differences of its forces gave the harmonic vibrations. Hirshfeld's charges and spins rest on spherical, spin-restricted Hartree–Fock atoms in their ground configurations, with fractional fillings.", "search": "A neutral's shapes, conformers and spins were searched with the learned potential OrbMol-v2, and then with DFT. Each ion was relaxed in its likely spins, first in def2-SVP, from the neutral's structure, from forms that the potential proposed and, with up to 8 atoms, from stretched and bent ones. It's the lowest form that any start reached, even if its bonds changed. Other isomers weren't searched for, and may lie lower.", "energies": "Differences of single points on those structures, with all electrons and scalar relativity (X2C), in x2c-TZVPPall with diffuse s, p and d functions (on H, x2c-TZVPall with a diffuse s). Each electronic state is the lowest found in ωB97X-D3(BJ), and the other methods start from it. Open shells are unrestricted, and so is a singlet where that was found to lower it. The main method is ωB97M-V, whose VV10 term is added after convergence, and B2GP-PLYP is a double hybrid. Each species has the spin that is lowest in ωB97M-V, unless all three other functionals put another lower. PBE0, and r²SCAN more so, tend to spread a hole or an extra electron too widely, which makes such ions too stable. An anion counts only if it holds its electron, in ωB97M-V and at its own structure, since the energy of one that doesn't depends on the basis.", "shared_terms": "Every method's value includes the same spin–orbit shift, from two-component X2C with Boettger's screening, in a split-valence basis, with 30% exact and 70% non-collinear Slater exchange, whose spin part is scaled where a transition metal's spin would otherwise change. In tests that scaling itself lowered a state by up to 0.14 eV (2% of an ionisation energy), and which states had it isn't recorded. The shift can also miss much of a degenerate level's lowering, which matters most in small radicals of heavy metals. Adiabatic values and thresholds are for 0 K, with the same unscaled zero-point energies. Vertical ones have none. An affinity is positive where the anion lies below the neutral.", "neutrals_whose_search_was_refined_in_PBE0-D3(BJ)_in_dft": ["TiCl3(hfac)", "TiCl3", "hfac"]}, "checks_against_measurements": ["On 24 measured vertical ionisation energies of transition metals' compounds (d⁰ and d¹⁰ halides and oxides, metallocenes and two carbonyls), ωB97M-V is off by a mean of 0.22 eV (2.3%), which passes the limit of 5% that was set beforehand, as do its trends. It had no case like this one, so this counts as unchecked.", "On 23 measured adiabatic ionisation energies of transition metals' compounds (small oxides, carbonyls, Cp compounds and three monofluorides), ωB97M-V is off by a mean of 0.22 eV (2.9%), which passes the limit of 5% that was set beforehand, as do its trends. It had no case like this one, so this counts as unchecked.", "On 36 measured adiabatic electron affinities of transition metals' compounds (mostly oxides and carbonyls, with only two halides), ωB97M-V is off by a mean of 0.20 eV (9.8%), which passes the limit of 12% that was set beforehand, as do its trends. It had no case like this one, so this counts as unchecked.", "On 14 measured vertical detachment energies (two thirds of them of metal halides' closed-shell anions), ωB97M-V is off by a mean of 0.13 eV (2.7%), but that is too few to judge. It gave no value for 1 more. Its mean signed error is -2.0%, and its largest is 0.22 eV. Its differences between related molecules are 17% off, and 5 of the 5 that are clearly not zero have the right sign. The other methods' mean errors are PBE0-D3(BJ) 11.1% on 14, r²SCAN-D4 15.0% on 14, B2GP-PLYP-D3(BJ) 5.4% on 14, CCSD(T) 1.2% on 14.", "On 16 measured thresholds of dissociative ionisation (of halomethanes, three hydrides and three carbonyls), ωB97M-V is off by a mean of 0.25 eV (2.1%), which passes the limit of 3% that was set beforehand, as do its trends. It had no case like this one, so this counts as unchecked.", "Vertical affinities and the other thresholds have no check of their own."], "check_of_the_search": "120 of these molecules, of up to 25 atoms, were drawn at random and calculated again from other starts, with twice the search. Of 63 main-group ones, 59 kept their ionisation energies and adiabatic affinity within 0.05 eV (about 0.5% of an ionisation energy), and in 1 a value changed by over 0.2 eV or only one search found the ion. Of 57 with a transition metal, 54 kept their ionisation energies and adiabatic affinity within 0.05 eV (about 0.5% of an ionisation energy), and in none a value changed by over 0.2 eV or only one search found the ion.", "check_in_a_second_code": "Psi4 1.11 repeated ωB97M-V's single points for 56 small molecules drawn at random, from its own first guess and with no search for the electronic state. Of 99 adiabatic ionisation energies and affinities, 88 agree within 0.02 eV (about 0.2% of an ionisation energy, or 1% of an affinity), and 9 differ by over 0.1 eV. In 8 of those Psi4's total energies are the higher, as they would be if it stopped in a higher state. The median difference is 0.3 meV. ", "doubts": ["For 53 smaller compounds of Ti(IV), ωB97M-V's adiabatic affinities were a median 0.24 eV (14%) above CCSD(T)'s, its covalent bond energies 0.31 eV (8%) below, and its thresholds of attachment 0.37 eV (15%) below. The double hybrid's medians were within about 0.1 eV.", "Some of these results are doubtful; see the notes after them."], "ionisation": {"vertical_ionisation_energy": {"eV": {"ωB97M-V": 10.65, "PBE0-D3(BJ)": 10.35, "r²SCAN-D4": 10.07, "B2GP-PLYP-D3(BJ)": 10.68}, "agreement": "They agree on its sign, and span 0.61 eV (6% of ωB97M-V's).", "of_which_eV": {"spin–orbit": 0.0}}, "adiabatic_ionisation_energy": {"eV": {"ωB97M-V": 10.01, "PBE0-D3(BJ)": 9.82, "r²SCAN-D4": 9.79, "B2GP-PLYP-D3(BJ)": 10.01}, "agreement": "They agree on its sign, and span 0.22 eV (2% of ωB97M-V's).", "of_which_eV": {"zero-point": 0.0, "spin–orbit": 0.0}}, "the_ion's_relaxation_from_the_neutral's_structure_in_ωB97M-V_eV": -0.64, "the_orbital_that_is_emptied_in_ωB97M-V": {"percent_on": {"C 2p": 51, "O 2p": 34, "Cl 3p": 10}, "rms_radius_Å": 2.0, "without_that_electron_it_is_a": "doublet"}}, "attachment": {"vertical_electron_affinity": {"eV": {"ωB97M-V": 2.65, "PBE0-D3(BJ)": 2.61, "r²SCAN-D4": 2.59, "B2GP-PLYP-D3(BJ)": 2.25}, "agreement": "They agree on its sign, and span 0.40 eV (15% of ωB97M-V's).", "of_which_eV": {"spin–orbit": 0.0}}, "adiabatic_electron_affinity": {"eV": {"ωB97M-V": 3.27, "PBE0-D3(BJ)": 2.97, "r²SCAN-D4": 2.61, "B2GP-PLYP-D3(BJ)": 2.85}, "agreement": "They agree on its sign, and span 0.66 eV (20% of ωB97M-V's).", "of_which_eV": {"zero-point": 0.05, "spin–orbit": 0.0}}, "anion's_vertical_detachment_energy": {"eV": {"ωB97M-V": 3.85, "PBE0-D3(BJ)": 3.53, "r²SCAN-D4": 3.05, "B2GP-PLYP-D3(BJ)": 3.38}, "agreement": "They agree on its sign, and span 0.80 eV (21% of ωB97M-V's).", "of_which_eV": {"spin–orbit": 0.0}}, "the_ion's_relaxation_from_the_neutral's_structure_in_ωB97M-V_eV": -0.58, "the_extra_electron's_orbital_in_the_relaxed_anion_in_ωB97M-V": {"percent_on": {"Ti 3d": 77, "Cl 3p": 12, "beyond the free atoms' filled and partly filled shells": 8}, "rms_radius_Å": 1.2, "without_that_electron_it_is_a": "singlet"}}, "breaking": {"a_threshold_is": "The least energy that an electron has to bring, for two parts at rest in their lowest forms. An ion can appear later than that, since no barrier or rate of breaking is calculated, and attachment happens only at the molecule's resonances, which aren't calculated either. A negative threshold means that the step gives out energy. To break a bond into neutrals or an ion pair, an electron usually has to excite the molecule first, which can take several eV more than the energy given. Only the breaks that are listed were calculated, and another, such as one within a ligand or the loss of H2 or HX, may need less.", "breaks": [{"parts": [{"species": "TiCl2(hfac)", "name": "dichloro(hexafluoroacetylacetonato)titanium", "spins": {"TiCl2(hfac)": "doublet", "TiCl2(hfac)⁺": "singlet", "TiCl2(hfac)⁻": "singlet"}, "in_ωB97M-V_eV": {"adiabatic ionisation energy": 8.0, "adiabatic electron affinity": 3.01}}, {"species": "Cl", "name": "chlorine atom", "spins": {"Cl": "doublet", "Cl⁺": "triplet", "Cl⁻": "singlet"}, "in_ωB97M-V_eV": {"adiabatic ionisation energy": 12.99, "adiabatic electron affinity": 3.59}}], "thresholds": [{"bond dissociation energy at 0 K": "TiCl3(hfac) → TiCl2(hfac) + Cl", "eV": {"ωB97M-V": 2.85, "PBE0-D3(BJ)": 2.9, "r²SCAN-D4": 3.1, "B2GP-PLYP-D3(BJ)": 3.27}, "agreement": "They agree on its sign, and span 0.42 eV (15% of ωB97M-V's).", "of_which_eV": {"zero-point": -0.06, "spin–orbit": -0.04}}, {"dissociative ionisation": "e⁻ + TiCl3(hfac) → TiCl2(hfac)⁺ + Cl + 2 e⁻", "eV": {"ωB97M-V": 10.85, "PBE0-D3(BJ)": 10.81, "r²SCAN-D4": 10.87, "B2GP-PLYP-D3(BJ)": 10.88}, "agreement": "They agree on its sign, and span 0.07 eV (1% of ωB97M-V's).", "of_which_eV": {"zero-point": -0.03, "spin–orbit": -0.04}, "dissociation_energy_of_TiCl3(hfac)⁺_into_these_in_ωB97M-V_eV": 0.84}, {"dissociative ionisation": "e⁻ + TiCl3(hfac) → TiCl2(hfac) + Cl⁺ + 2 e⁻", "eV": {"ωB97M-V": 15.84, "PBE0-D3(BJ)": 15.88, "r²SCAN-D4": 16.13, "B2GP-PLYP-D3(BJ)": 16.16}, "agreement": "They agree on its sign, and span 0.32 eV (2% of ωB97M-V's).", "of_which_eV": {"zero-point": -0.06, "spin–orbit": -0.01}, "dissociation_energy_of_TiCl3(hfac)⁺_into_these_in_ωB97M-V_eV": 5.83}, {"dissociative attachment": "e⁻ + TiCl3(hfac) → TiCl2(hfac)⁻ + Cl", "eV": {"ωB97M-V": -0.16, "PBE0-D3(BJ)": -0.08, "r²SCAN-D4": 0.16, "B2GP-PLYP-D3(BJ)": 0.36}, "agreement": "They disagree on its sign, and span 0.52 eV (325% of ωB97M-V's).", "of_which_eV": {"zero-point": -0.12, "spin–orbit": -0.04}, "dissociation_energy_of_TiCl3(hfac)⁻_into_these_in_ωB97M-V_eV": 3.11}, {"dissociative attachment": "e⁻ + TiCl3(hfac) → TiCl2(hfac) + Cl⁻", "eV": {"ωB97M-V": -0.73, "PBE0-D3(BJ)": -0.62, "r²SCAN-D4": -0.47, "B2GP-PLYP-D3(BJ)": -0.24}, "agreement": "They agree on its sign, and span 0.49 eV (67% of ωB97M-V's).", "of_which_eV": {"zero-point": -0.06, "spin–orbit": 0.0}, "dissociation_energy_of_TiCl3(hfac)⁻_into_these_in_ωB97M-V_eV": 2.53}, {"ion pair": "e⁻ + TiCl3(hfac) → TiCl2(hfac)⁺ + Cl⁻ + e⁻", "eV": {"ωB97M-V": 7.26, "PBE0-D3(BJ)": 7.29, "r²SCAN-D4": 7.3, "B2GP-PLYP-D3(BJ)": 7.38}, "agreement": "They agree on its sign, and span 0.12 eV (2% of ωB97M-V's).", "of_which_eV": {"zero-point": -0.03, "spin–orbit": 0.0}}]}, {"parts": [{"species": "TiCl3", "name": "titanium trichloride", "spins": {"TiCl3": "doublet", "TiCl3⁺": "singlet", "TiCl3⁻": "triplet"}, "in_ωB97M-V_eV": {"adiabatic ionisation energy": 9.18, "adiabatic electron affinity": 2.18}}, {"species": "hfac", "name": "the neutral radical of the hexafluoroacetylacetonato ligand", "spins": {"hfac": "doublet", "hfac⁺": "singlet", "hfac⁻": "singlet"}, "in_ωB97M-V_eV": {"adiabatic ionisation energy, to hfac⁺ (rearranged)": 9.98, "adiabatic electron affinity": 4.0}, "notes": ["hfac⁺ has 1 new C–O contact at a bonding distance (1.57 Å).", "In the search's def2-SVP, the lowest form with the neutral's bonds is a triplet 0.9 eV higher, which may not be a minimum.", "In ωB97M-V the form found of hfac⁺ lies 0.07 eV above CF3C(O)CHCO and CF3⁺, so it's at best metastable, and a loose complex of those would be lower."]}], "thresholds": [{"bond dissociation energy at 0 K": "TiCl3(hfac) → TiCl3 + hfac", "eV": {"ωB97M-V": 3.52, "PBE0-D3(BJ)": 3.69, "r²SCAN-D4": 4.02, "B2GP-PLYP-D3(BJ)": 4.13}, "agreement": "They agree on its sign, and span 0.61 eV (17% of ωB97M-V's).", "of_which_eV": {"zero-point": -0.13, "spin–orbit": 0.0}}, {"dissociative ionisation": "e⁻ + TiCl3(hfac) → TiCl3⁺ + hfac + 2 e⁻", "eV": {"ωB97M-V": 12.69, "PBE0-D3(BJ)": 12.67, "r²SCAN-D4": 12.69, "B2GP-PLYP-D3(BJ)": 12.89}, "agreement": "They agree on its sign, and span 0.22 eV (2% of ωB97M-V's).", "of_which_eV": {"zero-point": -0.1, "spin–orbit": 0.0}, "dissociation_energy_of_TiCl3(hfac)⁺_into_these_in_ωB97M-V_eV": 2.68}, {"dissociative ionisation": "e⁻ + TiCl3(hfac) → TiCl3 + hfac⁺ (rearranged) + 2 e⁻", "eV": {"ωB97M-V": 13.5, "PBE0-D3(BJ)": 13.73, "r²SCAN-D4": 14.09, "B2GP-PLYP-D3(BJ)": 14.09}, "agreement": "They agree on its sign, and span 0.59 eV (4% of ωB97M-V's).", "of_which_eV": {"zero-point": -0.09, "spin–orbit": 0.0}, "dissociation_energy_of_TiCl3(hfac)⁺_into_these_in_ωB97M-V_eV": 3.49}, {"dissociative attachment": "e⁻ + TiCl3(hfac) → TiCl3⁻ + hfac", "eV": {"ωB97M-V": 1.34, "PBE0-D3(BJ)": 1.66, "r²SCAN-D4": 2.19, "B2GP-PLYP-D3(BJ)": 2.13}, "agreement": "They agree on its sign, and span 0.85 eV (63% of ωB97M-V's).", "of_which_eV": {"zero-point": -0.15, "spin–orbit": 0.0}, "dissociation_energy_of_TiCl3(hfac)⁻_into_these_in_ωB97M-V_eV": 4.61}, {"dissociative attachment": "e⁻ + TiCl3(hfac) → TiCl3 + hfac⁻", "eV": {"ωB97M-V": -0.49, "PBE0-D3(BJ)": -0.3, "r²SCAN-D4": 0.0, "B2GP-PLYP-D3(BJ)": -0.04}, "agreement": "They leave its sign open, as one is within 0.05 eV of zero, and span 0.49 eV (100% of ωB97M-V's).", "of_which_eV": {"zero-point": -0.12, "spin–orbit": 0.0}, "dissociation_energy_of_TiCl3(hfac)⁻_into_these_in_ωB97M-V_eV": 2.78}, {"ion pair": "e⁻ + TiCl3(hfac) → TiCl3⁺ + hfac⁻ + e⁻", "eV": {"ωB97M-V": 8.69, "PBE0-D3(BJ)": 8.68, "r²SCAN-D4": 8.67, "B2GP-PLYP-D3(BJ)": 8.72}, "agreement": "They agree on its sign, and span 0.05 eV (1% of ωB97M-V's).", "of_which_eV": {"zero-point": -0.09, "spin–orbit": 0.0}}]}], "notes": ["In ωB97M-V the lowest dissociative ionisation here is e⁻ + TiCl3(hfac) → TiCl2(hfac)⁺ + Cl + 2 e⁻, at 10.85 eV. It's the lowest in the other methods too.", "In ωB97M-V the lowest dissociative attachment here is e⁻ + TiCl3(hfac) → TiCl2(hfac) + Cl⁻, at -0.73 eV. It's the lowest in the other methods too."]}, "structures": [{"species": "TiCl3(hfac)", "spin": "singlet", "in_ωB97X-D3(BJ)": {"parts": [{"part": "Ti", "count": 1, "Hirshfeld_charge_e": 0.46}, {"part": "Cl", "count": 1, "distances_Å": {"Ti–Cl": 2.186}, "Hirshfeld_charge_e": -0.14}, {"part": "Cl", "count": 2, "distances_Å": {"Ti–Cl": 2.173}, "Hirshfeld_charge_e": -0.12}, {"part": "hfac", "count": 1, "distances_Å": {"Ti–O": [1.931, 2.105]}, "Hirshfeld_charge_e": -0.07}], "angles_degrees": {"Cl–Ti–Cl": [99, 115], "Cl–Ti–O": [86, 90, 121, 170], "O–Ti–O": [80]}, "zero_point_energy_eV": 1.979, "atoms_Å": "Ti 0.000 0.000 0.000; Cl -0.909 -1.789 -0.867; Cl 0.271 -0.704 2.038; Cl 1.816 0.069 -1.194; F -3.717 3.769 -0.910; C -3.352 2.481 -0.983; F -4.252 1.749 -0.315; F -3.367 2.110 -2.268; C -1.949 2.256 -0.387; O -1.555 1.039 -0.480; C -1.245 3.295 0.177; C 0.033 3.011 0.715; C 0.870 4.141 1.363; F 2.020 4.289 0.698; F 0.215 5.312 1.341; F 1.142 3.832 2.634; O 0.578 1.893 0.718; H -1.658 4.299 0.211"}}, {"species": "TiCl3(hfac)⁺", "spin": "doublet", "⟨S²⟩_in_ωB97M-V": 0.76, "starts_relaxed": {"by the learned potential": 24, "by DFT": 3}, "in_ωB97X-D3(BJ)": {"parts": [{"part": "Ti", "count": 1, "Hirshfeld_charge_e": 0.55, "Hirshfeld_spin": 0.0}, {"part": "Cl", "count": 1, "distances_Å": {"Ti–Cl": 2.107}, "Hirshfeld_charge_e": 0.02, "Hirshfeld_spin": 0.0}, {"part": "Cl", "count": 2, "distances_Å": {"Ti–Cl": 2.299}, "Hirshfeld_charge_e": 0.1, "Hirshfeld_spin": 0.5}, {"part": "hfac", "count": 1, "distances_Å": {"Ti–O": [1.891, 1.899]}, "Hirshfeld_charge_e": 0.23, "Hirshfeld_spin": 0.0}], "angles_degrees": {"Cl–Ti–Cl": [67, 110, 112], "Cl–Ti–O": [91, 92, 107, 108, 140, 142], "O–Ti–O": [85]}, "zero_point_energy_eV": 1.976, "atoms_Å": "Ti 0.000 0.000 0.000; Cl -0.719 -0.588 -1.892; Cl -1.309 1.678 0.869; Cl -1.372 -0.738 1.689; F 2.877 -3.503 0.125; C 3.281 -2.544 0.955; F 2.892 -2.834 2.196; F 4.607 -2.448 0.915; C 2.625 -1.207 0.532; O 1.345 -1.246 0.497; C 3.382 -0.079 0.223; C 2.724 1.078 -0.181; C 3.488 2.362 -0.580; F 4.801 2.186 -0.453; F 3.199 2.656 -1.847; F 3.094 3.360 0.210; O 1.448 1.186 -0.269; H 4.469 -0.109 0.275"}}, {"species": "TiCl3(hfac)⁻", "spin": "doublet", "⟨S²⟩_in_ωB97M-V": 0.75, "starts_relaxed": {"by the learned potential": 24, "by DFT": 3}, "in_ωB97X-D3(BJ)": {"parts": [{"part": "Ti", "count": 1, "Hirshfeld_charge_e": 0.33, "Hirshfeld_spin": 0.91}, {"part": "Cl", "count": 1, "distances_Å": {"Ti–Cl": 2.314}, "Hirshfeld_charge_e": -0.35, "Hirshfeld_spin": 0.04}, {"part": "Cl", "count": 2, "distances_Å": {"Ti–Cl": 2.293}, "Hirshfeld_charge_e": -0.31, "Hirshfeld_spin": 0.01}, {"part": "hfac", "count": 1, "distances_Å": {"Ti–O": [2.037, 2.213]}, "Hirshfeld_charge_e": -0.36, "Hirshfeld_spin": 0.04}], "angles_degrees": {"Cl–Ti–Cl": [98, 132], "Cl–Ti–O": [84, 95, 111, 112, 177], "O–Ti–O": [82]}, "zero_point_energy_eV": 1.933, "atoms_Å": "Ti 0.000 0.000 0.000; Cl -0.651 2.215 0.158; Cl -1.196 -0.801 1.785; Cl 2.242 0.359 -0.320; F -3.192 -0.750 -3.405; C -1.943 -1.100 -3.754; F -2.040 -2.180 -4.559; F -1.421 -0.103 -4.485; C -1.081 -1.365 -2.500; O -0.967 -0.347 -1.759; C -0.547 -2.630 -2.313; C 0.257 -2.901 -1.174; C 0.870 -4.324 -1.082; F 1.221 -4.639 0.164; F 0.008 -5.268 -1.520; F 1.970 -4.401 -1.861; O 0.558 -2.125 -0.266; H -0.740 -3.417 -3.038"}}], "notes_on_the_results": {"doubts": ["ωB97M-V lies 0.32 eV outside the other functionals' range for the anion's vertical detachment energy (and over 0.3 eV for the adiabatic electron affinity and 1 threshold), so the main value is unsure. In smaller compounds of transition metals where it did so, CCSD(T) usually lay towards the others.", "In ωB97M-V, TiCl2(hfac)⁻ is a mixture of spins (⟨S²⟩ is 0.79, against 0.00 for a pure singlet), and no energy is corrected for that."]}, "run_times": ["ωB97X-D3(BJ) relaxations of a neutral species, with its vibrations, and its single points in four functionals and with spin–orbit coupling, and its ions at that structure, its Hartree–Fock orbitals and its dipole in small fields, in PySCF, 3 runs (14 to 18 atoms): 1,378 to 4,601 s each on 16 vCPUs (AMD EPYC).", "search over the ions' shapes, conformers and spins, with the learned potential OrbMol-v2, 4 runs (4 to 18 atoms): 21 to 116 s each on 4 vCPUs (AMD EPYC).", "ωB97X-D3(BJ) relaxations of a cation, with its vibrations, and its single points in four functionals and with spin–orbit coupling, in PySCF, 3 runs (14 to 18 atoms): 1,197 to 5,826 s each on 16 vCPUs (AMD EPYC, Intel Xeon).", "ωB97X-D3(BJ) relaxations of an anion, with its vibrations, and its single points in four functionals and with spin–orbit coupling, in PySCF, 3 runs (14 to 18 atoms): 806 to 6,860 s each on 16 vCPUs (AMD EPYC).", "search over shapes, conformers and spins, with the learned potential OrbMol-v2 (17 atoms): 40 s on 4 vCPUs (AMD EPYC).", "ωB97X-D3(BJ) relaxations of a neutral species, with its vibrations, and its single points in four functionals and with spin–orbit coupling, and its ions at that structure, its Hartree–Fock orbitals and its dipole in small fields, in PySCF, 2 runs (1 to 4 atoms): 20 to 705 s each on 4 vCPUs (AMD EPYC).", "ωB97X-D3(BJ) relaxations of a cation, with its vibrations, and its single points in four functionals and with spin–orbit coupling, in PySCF, 2 runs (1 to 4 atoms): 14 to 594 s each on 4 vCPUs (AMD EPYC).", "ωB97X-D3(BJ) relaxations of an anion, with its vibrations, and its single points in four functionals and with spin–orbit coupling, in PySCF, 2 runs (1 to 4 atoms): 13 to 838 s each on 4 vCPUs (AMD EPYC)."]}